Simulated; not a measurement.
{"formula": "TaAsO4", "space_group": "Pnna", "property": "effective masses", "method": {"name": "r²SCAN without spin–orbit coupling or phonons, as the bare bands' conductivity masses, averaged over each edge's carriers at 300 K", "program": "The DFT code and BoltzTraP2 26.3.1", "known_error": "We have no test on bands as narrow as its holes', whose masses depend strongly on the functional, and whose real carriers often hop as small polarons, while in our tests the electrons' masses of 12 semiconductors were 8% off HSE06's."}, "notes": ["A carrier's mass is the harmonic mean over directions.", "The distance to the next band is the least at one k-point, among the states within 0.1 eV of the edge.", "Coordinates of k are in the reciprocal axes of the conventional cell.", "The remaining notes are on the crystal's structure and ground state.", "In a wide-gap oxide of Ti, V, Nb, Ta, Mo or W, the gap in r²SCAN is typically 0 to 15% below the measured edge of absorption, by our tests."], "structure": {"cell": {"a": 5.454, "b": 11.711, "c": 5.003}, "sites": [["Ta", "4d", 0.1267, 0.25, 0.25], ["As", "4c", 0.25, 0, 0.6511], ["O", "8e", 0.088, 0.0899, 0.4153], ["O", "8e", 0.1463, 0.6999, 0.5077]], "relaxed_in": "r²SCAN", "starting_structure": "a calculated one from the Materials Project"}, "values": {"electron_mass_mₑ": 1.1, "electron_masses_by_direction_mₑ": {"along a": 0.88, "along c": 1.1, "along b": 1.5}, "electron_density_of_states_mass_mₑ": 2.0, "effective_density_of_conduction_states_at_300_K_per_cm3": 7e+19, "conduction_bottom_at": "Γ", "distance_to_the_next_conduction_band_eV": 0.0, "hole_mass_mₑ": 3.8, "hole_masses_by_direction_mₑ": {"along a": 2.0, "along c": 4.9, "along b": 13}, "hole_density_of_states_mass_mₑ": 7.9, "effective_density_of_valence_states_at_300_K_per_cm3": 5.5e+20, "valence_top_at": "near k = (0, 0, 0.24)", "distance_to_the_next_valence_band_eV": 0.0}, "ground_state": {"method": "r²SCAN", "program": "dft", "energy_above_hull_meV_per_atom": 52, "magnetic_order": "none"}, "notes_on_the_results": {"notes": ["The remaining notes are on the crystal's structure and ground state.", "Another structure of this formula, one built by analogy with a form of BiTaO₄, in space group P-1, lies 28 meV per atom below the crystal."]}, "run_times": {"this_property": ["r²SCAN single point with band energies, 6 runs (24 atoms, 36 k-points): from 9 s (bands at 40 k-points) to 28 s (bands at 320 k-points) on 16 vCPUs (AMD EPYC), summing to 2.0 min.", "r²SCAN single point with band energies (24 atoms, 36 k-points, bands at 1 k-point): 13 s on 4 vCPUs (AMD EPYC).", "BoltzTraP2, band interpolation and Boltzmann transport (24 atoms, 10 bands, 600 irreducible k-points): 17 s on 4 vCPUs (AMD EPYC).", "Together these used 35 vCPU-minutes."]}}